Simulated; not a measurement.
{"formula": "CdZnSe2", "space_group": "P-4m2", "property": "barrier to an ion's migration", "of": {"ion": "Zn", "charge": 2, "mechanism": "vacancy", "path": "the easiest"}, "method": {"name": "HSE06 in a supercell, on paths from nudged elastic bands in the learned potential PET-MAD", "program": "The DFT code, with UPET 0.3.1 and ASE 3.30 for the paths", "known_error": "In our tests on 21 barriers of charged defects in insulators, nearly all of them vacancies, HSE06 missed the measured one by 0.16 eV on average and was too low in 17, where r²SCAN missed by 0.13 eV."}, "notes": ["The barrier is the least energy, above the lowest form of one isolated vacancy, at which the hops that were found join into an endless path. The energy to make the vacancy, its binding to other defects, and zero-point motion are left out.", "The potential's own figures and the size corrections come from structures that the learned potential PET-MAD relaxed and DFT didn't. The potential was trained on r²SCAN, and has no notion of charge.", "Each energy has its own size correction, for the strain between the defect and its periodic copies, which the potential finds in a cell of 256 atoms. By a sum over point charges, the charge's interaction with its copies makes the barrier too high by about 0.4 eV divided by the static permittivity, which wasn't calculated.", "HSE06 samples the supercell's whole zone with one special k-point.", "The search follows a limited number of forms and hops, and can miss a lower path.", "Fixed settings of the search for hops, unless a run says otherwise: BFGS relaxes the defect's forms to 0.015 eV/Å or for 150 steps, whichever comes first. Each hop is first relaxed halfway along, in up to 5 of the roomiest ways past the atoms in between. Only hops that may bear on a barrier, and a few more, get a band, by one of those ways. Another way gets one only if its middle lies below that band's top, so a lower way can be missed. A band starts with 5 to 9 images between its ends, and has springs of 1 eV/Å² and the improved tangent. FIRE moves it to 0.3 eV/Å or for 25 steps, and then, with its top image climbing and looser limits for the others, to 0.04 eV/Å or for 80 steps. A band that passes a resting place is split there. A top image that hasn't settled is then moved on its own, by BFGS. A hop is given up if its ends relax to other places, if over 0.12 eV/Å is left on its top image, or if an atom jumps over 2.2 Å between images. In a larger cell BFGS relaxes each form and saddle to 0.01 eV/Å or for 110 steps, with a saddle kept from moving along its band. Any band still running 120 minutes into the search is stopped, and so is any relaxation at 180 minutes.", "Fixed settings of DFT's correction of a hop: it takes up to 10 quasi-Newton steps, which start from the potential's force constants and move no atom over 0.2 Å. They end once the next is predicted to change the energy by under 0.02 eV, or 0.06 after the last that is allowed, and that change is added. A saddle whose first forces reach 0.15 eV/Å (rms) is also tested by a step off it, if any step is left. HSE06 takes its own such steps after the semilocal functional's, from that one's geometry and force constants wherever it has settled the cell.", "The remaining notes are on the crystal's structure and ground state.", "The gap in r²SCAN+rVV10 is typically 20 to 30% too narrow, by our tests."], "values": {"barrier_eV": 1.33, "path_crosses_the_crystal": "in the ab plane", "hops_calculated_in_DFT": [{"between": "two Zn sites", "length_Å": 4.12, "direction": "along a", "saddle_above_the_lowest_form_eV": 1.33}, {"between": "two Zn sites", "length_Å": 5.83, "direction": "along ⟨110⟩", "saddle_above_the_lowest_form_eV": 1.38}], "neighbours_of_the_moving_ion": {"at_the_limiting_saddle": "2 Se at 2.31 to 2.50 Å, 2 more Se at 2.71 to 2.98 Å and 2 Cd at 3.21 to 3.61 Å", "nearest_other_atom_there": "Se at 3.40 Å", "nearest_Se_there_had_they_not_moved": "1.97 to 2.55 Å", "nearest_Se_when_it_is_on_its_lattice_site": "4 at 2.46 Å"}, "size_correction_in_the_barrier_eV": -0.03, "by_the_learned_potential_alone": {"barrier_eV": 1.31, "energies_along_the_limiting_hop_without_size_correction_eV": [0.0, 0.08, 0.49, 1.06, 1.34, 1.15, 0.65, 0.16, 0.0], "limiting_hop_bows_by_Å": 0.8}}, "structure": {"cell": {"a": 4.125, "c": 5.939}, "sites": [["Cd", "1a", 0, 0, 0], ["Zn", "1c", 0.5, 0.5, 0.5], ["Se", "2g", 0, 0.5, 0.2739]], "relaxed_in": "r²SCAN+rVV10", "starting_structure": "a calculated one from the Materials Project"}, "ground_state": {"method": "r²SCAN+rVV10", "program": "dft", "energy_above_hull_meV_per_atom": 14, "magnetic_order": "none"}, "notes_on_the_results": {"notes": ["The supercell has 64 atoms and repeats every 11.9 Å, with the crystal's lattice held. The vacancy is made by removing Zn²⁺, against a uniform background charge, so no polaron goes with it. The lattice is r²SCAN+rVV10's, and HSE06's own could give another barrier. Nothing is added to HSE06 for the dispersion forces that the ground state's method has. The potential has no notion of charge, so its own energies may be those of another charge.", "For comparison, r²SCAN+rVV10 by the DFT code puts the limiting saddle 1.30 eV above the same form of the vacancy, with the same correction for the cell's size, where HSE06 has 1.33. r²SCAN+rVV10's forces were already small for the vacancy, which it left as the potential had relaxed it.", "On the vacancy as the potential had relaxed it, HSE06 found forces of 0.12 eV/Å (rms), and took 1 step, which moved atoms by up to 0.03 Å. On the saddle as r²SCAN+rVV10 had relaxed it, HSE06 found forces of 0.07 eV/Å (rms), for which the change from relaxing, under 0.02 eV, was only estimated.", "Of 3 candidate hops, the potential has a finished band for each. With no correction for the cell's size, it has the limiting hop's top at 1.34 eV. The lowest hop that this calculation left to the potential is one of 5.94 Å along c, with its top at 2.33 eV.", "HSE06's barrier was sought only for the easiest path. In the semilocal functional, the easiest path takes 1.29 eV, and joining hops into one network in all three directions takes 1.75 eV, by a calculation that rests partly on structures which only the potential relaxed. The search tries no hop longer than 6.3 Å, and the 1.75 eV hop is nearly that long, so it may have missed a lower path. The 1.75 eV is by Zn's own sites alone, and a path by way of Cd's is probably lower.", "In the supercell the potential has 1.34 eV for the saddle that limits its own easiest path, and on the same structures, with no atom moved, a second potential, PET-OMat, has 1.27 eV.", "The remaining notes are on the crystal's structure and ground state.", "Another structure of this formula, one built by analogy in space group I-42d, lies 10 meV per atom below the crystal."]}, "run_times": {"this_property": ["HSE06 single point, 6 runs: from 10 s (4 atoms, 64 k-points) to 2.0 min (63 atoms, 1 k-point, charged cell) on 16 vCPUs (AMD EPYC), summing to 9.4 min.", "r²SCAN+rVV10 single point, 5 runs: from 5 s (4 atoms, 64 k-points) to 59 s (63 atoms, 1 k-point, charged cell) on 4 vCPUs (AMD EPYC), summing to 3.4 min.", "The learned potential PET-MAD, relaxations and nudged elastic bands for a vacancy's hops, then single points of the smaller cell in PET-OMat (63 atoms, at least 3 paths, minima and saddles relaxed again with 255 atoms): 3.6 min on 16 vCPUs (AMD EPYC).", "The learned potential PET-MAD, finite-difference Hessian to precondition DFT's steps, 3 runs (63 atoms): 37 to 48 s each on 4 vCPUs (AMD EPYC), summing to 2.2 min.", "Together these used 3.9 vCPU-hours."]}}